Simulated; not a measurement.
{"material": "amorphous LaAlO₃", "defect": "F in place of O", "method": "These results are calculated by density functional theory, in the hybrid HSE06 unless a key names another functional. The film is modelled by 6 periodic cells, with no surface, which were chosen from 8 for a low energy and a wide gap. First the learned potential PET-MAD-S 1.6 quenched them from the melt at about 60 K/ps, with springs to keep hot anions from pairing. r²SCAN then aged each by keeping whichever of over 100 local disturbances lowered it, and r²SCAN+rVV10 relaxed it to zero stress. Plain r²SCAN then relaxed its atoms once more. Each site is a random O atom of a cell. The film only relaxes about the defect, and isn't melted or annealed with it, so an impurity that was there during growth may be bonded otherwise. Our plane-wave PAW DFT code relaxed each charge at fixed volume and spin, first in r²SCAN (500 eV) from distorted starts and from the neighbouring charges' structures, and then in HSE06 (450 eV) from the best of those, at the k-point (¼, ¼, ¼), with Γ too for the band edges. Spin–orbit coupling and zero-point motion are left out. Charged cells have Kumagai and Oba's correction, and vertical levels that of Gake et al., both in our own code, with the film's dielectric constants from perturbation theory in r²SCAN, at Γ in one to three of its cells.", "known_error": "In our tests, mostly on vacancies, H and main-group guests in oxides and nitrides, a site's thermodynamic level in HSE06 moved by 0.05 eV in VASP at the same structures (root mean square), by 0.2 in a cell four times as large, and by 0.2 with 60% more starts, which moved a mean of six sites by 0.1. Most hardly moved, and a few by 1 eV or more. Those starts moved HSE06's vertical levels by 0.4 eV, and formation energies in both HSE06 and r²SCAN by 0.2, apart from two sites in Si₃N₄. Where we compared them, HSE06's gaps of such cells lay from about 1.5 eV under measured ones (SiO₂ and AlN) to about 1 over (Nb₂O₅), so whether a level near an edge is in a real film's gap isn't settled.", "check_against_measurements": "In HSE06, eleven vertical levels in amorphous oxides were 0.9 eV from measured absorption, photoemission and detrapping energies (root mean square), which misses our bar of 0.6, though an absorption also has the attraction that these leave out. The error in a change was 1.2 eV, against 2.1 for predicting none. HSE06's thermodynamic levels in two silicate glasses failed against redox potentials in melts: under 80% of pairs were in order, and changes were worse than predicting none. A melt compensates each charge and these cells don't, and the errors follow the defect's charge, by about 1 eV for each unit.", "definitions": "A level is the Fermi level at which two relaxed charges are equal in energy, whatever barrier lies between them. A vertical level keeps the atoms of its first charge, and has no attraction between electron and hole. Each method's edges are its own highest filled and lowest empty levels of the same cell with nothing added. They can be tail states, and they and the film's own traps can lie on the miscoordinated atoms that a fast quench leaves. U is the level at which a charge gains an electron less that at which it loses one. It is given only at sites where every carrier is on or beside the defect, so its mean needn't be the difference of the mean levels. A carrier counts as spread if under about half of it lies in a sphere of 15 atoms' volume. So small a cell can't hold a shallow, hydrogen-like state. A state with no unpaired electron is spin-restricted. Each method has its own state of each charge, which is the lowest that it found, except that one with a spread carrier has to be 0.7 eV lower to count, and one with a carrier trapped elsewhere 0.5 eV. Charges that weren't tried can be lower, as the film itself can trap further carriers. A bond is any contact within 0.45 Å of the covalent radii's sum that no third atom bridges at over 80°. Formation energies have the Fermi level at the method's own valence edge, and exchange atoms with F₂ molecules and O₂ molecules. They leave out what the glass itself gained, where undoing the defect shows a gain. An atom's spin or share is that in its Voronoi cell.", "charges_tried": ["+1", "0", "−1"], "site": "6 of 6", "place_angstrom": [4.42, 1.54, 6.82], "bonds_of_the_O_that_was_there_in_r2scan": "Al at 1.74, La at 2.34, La at 2.39 Å", "the_host_cells_atoms_by_number_of_bonds_in_r2scan": {"Al": {"4": 16, "5": 5}, "La": {"6": 9, "7": 7, "8": 5}, "O": {"3": 21, "4": 41, "5": 1}}, "structure_before_relaxing_made_from_the_r2scan_host": {"lattice_angstrom": [[11.279, -0.109, -0.594], [-0.114, 11.239, 0.121], [-0.589, 0.108, 11.997]], "positions_angstrom": {"Al1": [9.94, 8.57, 10.46], "Al2": [1.31, 3.86, 5.98], "Al3": [10.45, 3.43, 3.3], "Al4": [5.85, 9.24, 1.19], "Al5": [0.14, 8.69, 5.21], "Al6": [9.59, 3.07, 6.33], "Al7": [3.1, 6.09, 8.29], "Al8": [7.46, 5.96, 12.18], "Al9": [9.51, 1.26, 1.74], "Al10": [6.97, 2.63, 9.95], "Al11": [7.73, 1.95, 4.01], "Al12": [1.02, 6.56, 10.64], "Al13": [4.09, 8.03, -1.28], "Al14": [3.2, 5.83, 5.51], "Al15": [5.57, 4.39, 4.13], "Al16": [6.9, 6.48, 2.33], "Al17": [8.65, 10.23, 0.07], "Al18": [3.39, 0.26, 1.31], "Al19": [0.38, 6.06, 7.49], "Al20": [2.9, 1.43, 7.67], "Al21": [5.07, 5.32, 10.15], "La22": [3.29, 6.24, 1.86], "La23": [3.0, 9.24, 7.44], "La24": [2.47, 3.36, 10.62], "La25": [6.49, 8.39, 9.4], "La26": [5.67, 3.47, 7.23], "La27": [9.36, 8.52, 7.25], "La28": [5.06, 0.09, 10.19], "La29": [9.08, 5.77, 5.07], "La30": [-0.38, 6.76, 2.0], "La31": [3.41, 9.26, 3.7], "La32": [6.19, -0.03, 6.46], "La33": [8.96, 0.56, 8.91], "La34": [5.91, 2.95, 1.12], "La35": [8.55, 9.72, 3.63], "La36": [10.47, 3.39, 11.4], "La37": [0.28, 0.66, 5.88], "La38": [0.44, 10.24, 2.09], "La39": [1.14, 11.13, 10.22], "La40": [2.35, 2.95, 2.93], "La41": [5.87, 7.34, 5.69], "La42": [8.49, 5.42, 9.06], "O43": [10.05, 6.24, 7.57], "O44": [7.8, 10.11, 7.71], "O45": [4.28, 4.52, 11.52], "O46": [10.02, 9.05, 0.05], "O47": [1.57, 4.68, 1.62], "O48": [5.45, 8.87, -0.49], "O49": [0.56, 2.77, 4.67], "O50": [6.34, 4.17, 9.41], "O51": [10.55, 2.68, 1.72], "O52": [10.29, 0.15, 2.89], "O53": [5.69, 7.78, 2.22], "O54": [6.78, 5.72, 3.92], "O55": [6.08, 1.93, 11.24], "O56": [4.24, 6.98, 9.54], "O57": [7.68, 0.33, 4.65], "O58": [6.68, 1.51, 8.58], "O59": [2.32, 4.55, 4.65], "O60": [10.34, 9.75, 5.46], "O61": [2.46, 0.36, 2.83], "O62": [4.8, 9.48, 5.58], "O63": [2.11, 10.65, 0.44], "O64": [2.74, 9.44, 9.84], "O65": [7.03, 6.85, 7.61], "O66": [8.15, 7.94, 5.11], "O67": [3.2, 1.43, 9.42], "O68": [1.76, 11.21, 7.68], "O69": [3.74, 1.91, 0.81], "O70": [6.9, 5.05, 1.28], "O71": [7.93, 1.84, 2.27], "O72": [5.0, 10.03, 8.38], "O73": [-0.17, 7.5, 11.46], "O74": [1.76, 8.05, 2.31], "O75": [3.71, 7.02, 6.89], "O76": [9.73, 0.44, 0.22], "O77": [6.35, 2.88, 4.53], "O78": [10.95, 4.28, 6.1], "O79": [9.6, 5.23, -0.3], "O80": [10.29, 5.15, 3.21], "O81": [9.19, 2.9, 4.52], "O82": [7.48, 9.91, 1.35], "O83": [4.47, 4.18, 2.79], "O84": [6.51, 6.32, 10.75], "O85": [10.36, 9.87, 9.31], "O86": [1.48, 6.78, 8.87], "O87": [7.29, 10.44, 10.52], "O88": [0.49, 1.96, 10.84], "O89": [10.61, 8.47, 3.05], "O90": [1.66, 9.57, 5.23], "O91": [8.7, 2.83, 9.94], "O92": [10.01, 1.5, 6.92], "O93": [2.48, 7.03, 11.57], "O94": [4.65, 10.42, 1.75], "O95": [8.7, 7.77, 9.56], "O96": [3.88, 4.6, 8.82], "O97": [0.07, 7.25, 6.17], "O98": [4.83, 4.97, 5.63], "O99": [0.63, 4.86, 10.64], "O100": [8.22, 4.0, 6.88], "O101": [8.39, 7.03, 1.53], "O102": [3.68, 6.97, 4.21], "O103": [1.99, 5.31, 6.94], "O104": [1.78, 2.51, 6.96], "F105": [4.42, 1.54, 6.82]}}, "gap_in_hse06_ev": 5.2, "gap_in_r2scan_ev": 4.15, "levels": [{"charges": "+1/0", "above_valence_edge_in_hse06_ev": 4.69, "below_conduction_edge_in_hse06_ev": 0.51, "above_valence_edge_in_r2scan_ev": 3.94, "notes_on_hse06": ["Here the spin changes on the atoms beside the F, and hardly on the F itself."]}, {"charges": "0/−1", "above_valence_edge_in_hse06_ev": 4.27, "below_conduction_edge_in_hse06_ev": 0.93, "above_valence_edge_in_r2scan_ev": 3.44, "notes_on_hse06": ["Here the spin changes on the atoms beside the F, and hardly on the F itself."]}, {"charges": "+1/−1", "above_valence_edge_in_hse06_ev": 4.48, "below_conduction_edge_in_hse06_ev": 0.72, "above_valence_edge_in_r2scan_ev": 3.69}], "vertical_levels": [{"from_charge": "0", "to_charge": "+1", "above_valence_edge_in_hse06_ev": 3.49, "below_conduction_edge_in_hse06_ev": 1.71}, {"from_charge": "−1", "to_charge": "0", "above_valence_edge_in_hse06_ev": 2.28, "below_conduction_edge_in_hse06_ev": 2.92}], "u_by_charge_in_hse06_ev": {"0": -0.42}, "states_in_hse06": [{"charge": "+1", "unpaired_electrons": 0, "lowest_of_the_charges_tried_at_fermi_levels": "below 4.48 eV", "formation_energy_in_hse06_ev": -3.62, "formation_energy_in_r2scan_ev": -2.88, "correction_included_in_hse06_ev": 0.11, "bonds_of_the_added_F": "Al at 1.77, La at 2.55, La at 2.65 Å", "unpaired_electrons_tried_in_either_method": [0], "starts": {"HSE06": 1, "r²SCAN": 9}, "largest_force_ev_per_angstrom": 0.032, "relaxed_positions_of_atoms_that_moved_over_0.15_angstrom": {"La26": [5.86, 3.63, 7.25], "O47": [1.67, 4.54, 1.55]}}, {"charge": "0", "unpaired_electrons": 1, "carriers": "on or beside the defect", "formation_energy_in_hse06_ev": 1.07, "formation_energy_in_r2scan_ev": 1.06, "bonds_of_the_added_F": "Al at 1.76, La at 2.59, La at 2.64 Å", "atoms_with_most_spin": [{"atom": "La26", "spin": 0.34, "from_the_added_atom_angstrom": 2.6, "bonds": "O at 2.36, O at 2.38, O at 2.41, O at 2.58, F at 2.64, O at 2.79 Å"}, {"atom": "La32", "spin": 0.24, "from_the_added_atom_angstrom": 2.6, "bonds": "O at 2.25, O at 2.35, O at 2.42, O at 2.42, F at 2.59, O at 2.67 Å"}], "other_minima": [{"uncorrected_energy_over_this_in_hse06_ev": -0.11, "unpaired_electrons": 1, "carriers": "some trapped elsewhere in the film"}], "unpaired_electrons_tried_in_either_method": [1], "starts": {"HSE06": 2, "r²SCAN": 17}, "largest_force_ev_per_angstrom": 0.03, "relaxed_positions_of_atoms_that_moved_over_0.15_angstrom": {"Al20": [2.77, 1.41, 7.74], "La26": [5.98, 3.4, 7.02], "La32": [6.35, -0.09, 6.47], "O77": [6.3, 2.94, 4.29], "O96": [3.74, 4.61, 8.94], "F105": [4.26, 1.4, 6.82]}}, {"charge": "−1", "unpaired_electrons": 0, "carriers": "on or beside the defect", "lowest_of_the_charges_tried_at_fermi_levels": "above 4.48 eV", "formation_energy_in_hse06_ev": 5.35, "formation_energy_in_r2scan_ev": 4.5, "correction_included_in_hse06_ev": 0.1, "bonds_of_the_added_F": "Al at 1.79, La at 2.40, La at 2.64 Å", "shortest_new_or_shortened_unbridged_contacts_between_the_films_cations": ["Al20–La23 at 3.18 Å"], "other_minima": [{"uncorrected_energy_over_this_in_hse06_ev": 0.49, "unpaired_electrons": 2, "carriers": "some trapped elsewhere in the film"}], "unpaired_electrons_tried_in_either_method": [0, 2], "starts": {"HSE06": 2, "r²SCAN": 28}, "largest_force_ev_per_angstrom": 0.017, "relaxed_positions_of_atoms_that_moved_over_0.15_angstrom": {"Al4": [5.83, 9.09, 1.18], "Al16": [6.87, 6.32, 2.24], "Al18": [3.4, 0.07, 1.11], "Al20": [3.08, 1.3, 7.27], "La23": [2.82, 9.37, 7.56], "La24": [2.51, 3.26, 10.12], "La26": [6.02, 3.92, 7.22], "La27": [9.85, 8.77, 7.38], "La31": [3.41, 9.38, 3.8], "La34": [5.84, 2.83, 0.95], "La37": [0.31, 0.52, 5.95], "O43": [10.1, 6.38, 7.5], "O45": [4.23, 4.34, 11.32], "O46": [9.95, 8.92, 0.14], "O50": [6.47, 4.18, 9.5], "O53": [5.63, 7.56, 2.05], "O55": [6.29, 1.87, 11.23], "O60": [10.2, 9.71, 5.3], "O61": [2.6, 0.58, 2.6], "O62": [5.1, 9.51, 5.34], "O63": [1.95, 10.46, 0.48], "O65": [6.76, 6.4, 7.62], "O67": [3.25, 1.2, 9.06], "O68": [0.71, 10.29, 7.93], "O69": [4.15, 1.26, 0.06], "O70": [6.88, 4.89, 1.17], "O75": [3.66, 7.17, 6.84], "O85": [10.28, 9.95, 9.59], "O88": [0.66, 2.02, 10.85], "O89": [10.46, 8.38, 3.01], "O90": [1.44, 9.75, 4.92], "O94": [4.54, 10.14, 1.78], "O96": [4.06, 4.71, 8.67], "O97": [0.21, 7.32, 6.14], "O100": [8.39, 4.08, 6.91], "O101": [8.36, 6.86, 1.48], "O104": [1.87, 2.53, 7.09], "F105": [4.6, 2.05, 6.7]}}]}